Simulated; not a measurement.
{"formula": "La2YAl", "space_group": "P4mm", "property": "orbital make-up of the electronic states", "method": {"name": "r²SCAN, with Löwdin's projections of the states", "program": "our DFT code", "known_error": "In our tests on 61 crystals, our DFT code and VASP agreed within 0.05 eV on a centre and 1 point on a share nine times in ten, but another choice of orbitals often changes a share by 10 to 60% of itself, and typically moves a centre by 0.1 eV, or by 0.3 for an early metal's d and 0.7 for a metal's p."}, "notes": ["Our DFT code projects the states on free atoms' orbitals, made orthogonal by Löwdin's method, and our own script averages over energy, so counts and shares are approximate.", "A shell's centre is the mean energy of the middle 80% of its filled states, over all its element's atoms, and its marks are the means around their 10% and 90% points. Its count includes its share of the bonds, so a formally empty shell has one too.", "Energies are from the Fermi level, and states are counted down to −12 eV, or −17 for La 5d, Y 4d and Al 3p. A shell may have gaps between its marks, so its centre is a mean and needn't be a level. Weight in a distant band can pull a mark far out, and the centre too.", "Densities of states are of both spins, and are converged to about 5%, except beside narrow peaks and in dips. Those at the Fermi level are averaged over about 0.1 eV, so beside a steep edge they take in its tail.", "The rest of the states lies in shells that aren't named, such as most elements' outer s, or in no orbital, as between the atoms. Most metals' empty p shells aren't projected on, so their neighbours' counts and shares take in part of that weight.", "The d shells of La and Y are wide enough to take in part of the neighbours' states, so their weight in the filled states and at the Fermi level can be too high.", "The f shell of La is empty in the free atom, so its count is mixed in from other states, and its weight in the filled states and at the Fermi level depends much on the projection.", "The remaining notes are on the crystal's structure and ground state.", "r²SCAN can give a metal moments that are too large, or that the real one lacks, and can choose the wrong order."], "values": {"filled_shells": {"La 5d": {"electrons_per_atom": 2.3, "centre_eV": -1.06, "lower_mark_eV": -2.8, "upper_mark_eV": -0.3}, "La 4f": {"electrons_per_atom": 0.1, "centre_eV": -0.69, "lower_mark_eV": -1.8, "upper_mark_eV": -0.1}, "Y 4d": {"electrons_per_atom": 2.0, "centre_eV": -1.31, "lower_mark_eV": -3.9, "upper_mark_eV": -0.3}, "Al 3p": {"electrons_per_atom": 2.1, "centre_eV": -1.63, "lower_mark_eV": -3.6, "upper_mark_eV": -0.4}}, "states_at_the_fermi_level_per_eV_per_atom": 0.72, "mean_states_per_eV_per_atom_in_ranges_from_the_fermi_level": {"−1.5 to 0 eV": 1.09, "−0.3 to 0 eV": 0.84, "0 to 0.3 eV": 0.63, "0 to 1.5 eV": 1.19}, "shares_at_the_fermi_level_percent": {"La 5d": 49, "Y 4d": 20, "Al 3p": 14, "La 4f": 6, "the rest": 10}, "states_at_the_fermi_level_per_eV_per_atom_of_its_element": {"La 5d": 0.7, "La 4f": 0.092, "Y 4d": 0.58, "Al 3p": 0.41}}, "structure": {"cell": {"a": 3.747, "c": 8.925}, "sites": [["La", "1a", 0, 0, 0], ["La", "1b", 0.5, 0.5, 0.3014], ["Y", "1a", 0, 0, 0.5853], ["Al", "1b", 0.5, 0.5, 0.775]], "relaxed_in": "r²SCAN", "starting_structure": "a calculated one from the Alexandria database"}, "ground_state": {"method": "r²SCAN", "program": "our DFT code", "energy_above_hull_meV_per_atom": 48, "magnetic_order": "antiferromagnetic"}, "notes_on_the_results": {"notes": ["Within 1.5 eV of the Fermi level the density of states, per eV and atom and averaged over about 0.1 eV, is highest (2.11) at the upper end of that range. Within 1.5 eV of the Fermi level it is lowest (0.56) at +0.30 eV."]}, "run_times": {"this_property": ["Our DFT code, r²SCAN single point with density of states, 2 runs (8 atoms, 300 k-points, 1,296-point k-mesh for the density of states, spin-polarised): 92 s to 1.9 min each on 16 vCPUs (AMD EPYC)."]}}